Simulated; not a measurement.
{"formula": "Dy2Sn2O7", "space_group": "Fd-3m", "property": "surface energy and band edges", "of": {"face": "(1 1 0)", "termination": "half a plane of O, with half a plane of DySn at 0.27 Å, half a plane of O at 0.54 Å and DySnO3 at 2.11 Å beneath it as cut"}, "method": {"name": "r²SCAN on a slab, with HSE06 for the band edges that are marked so", "program": "our DFT code", "known_error": "In our tests on ten faces, ionisation energies were on average 0.4 eV off in HSE06 and 0.8 in r²SCAN, and up to 1.1 and 1.7 too low (MgO), and seven faces' affinities 0.3 and 0.4 eV off on average, and up to 0.9 and 1.2; the surface energy is untested."}, "notes": ["The band edges are the crystal's own, and leave out the face's states in the gap.", "The cut isn't flat, but goes round some atoms.", "The cut breaks 10.5 Dy–O (2.25 to 2.49 Å) and 7.9 Sn–O (2.05 Å) bonds per nm², for the two new faces together.", "The band edges leave out the 4f levels of Dy, which may really lie in the gap and set the ionisation energy or the affinity.", "The slab is bare and stoichiometric. A learned potential (PET-OMat) chose its cut and starting positions, from which r²SCAN relaxed it, with its middle held. A reconstruction may have been missed.", "The values leave out spin–orbit coupling.", "The remaining notes are on the crystal's structure and ground state.", "Dy is calculated as trivalent, with its 4f electrons held in the core, so their moment and levels are left out. Its PAW file is pslibrary's, regenerated with an added f projector that was set by agreement with VASP.", "The gap in r²SCAN is usually too narrow, but the 4f levels that are left out, above all Pr's and Tb's, can really lie inside a wide gap, and make the real one narrower still.", "The ground state's values with spin–orbit coupling are our DFT code's without it, plus the changes that VASP finds in r²SCAN, since our DFT code can't add it with our PAW files that hold 4f electrons in the core."], "structure": {"origin_choice": 2, "cell": {"a": 10.385}, "sites": [["Dy", "16c", 0, 0, 0], ["Sn", "16d", 0.5, 0.5, 0.5], ["O", "8a", 0.125, 0.125, 0.125], ["O", "48f", 0.4119, 0.125, 0.125]], "relaxed_in": "r²SCAN", "starting_structure": "a calculated one from the Materials Project", "slab": {"atoms": 110, "thickness_A": 18.4, "surface_cell": {"a": 7.34, "b": 10.38, "gamma": 90.0}}}, "values": {"surface_energy_J_per_m2": 1.42, "ionisation_energy_eV": 6.47, "electron_affinity_eV": 2.86, "ionisation_energy_hse06_eV": 7.11, "electron_affinity_hse06_eV": 2.58, "gap_at_face_eV": 2.62, "filled_surface_states_above_valence_top_eV": 0.32, "empty_surface_states_below_conduction_bottom_eV": 0.66, "tensile_surface_stress_averaged_over_directions_N_per_m": 2.0, "outer_atoms_move_out_from_slab_middle_A": {"O": -0.13}}, "ground_state": {"method": "r²SCAN", "program": "our DFT code", "energy_above_hull_meV_per_atom": 0, "magnetic_order_without_4f_moments": "none"}, "run_times": {"this_property": ["The learned potential PET-OMat, first guess at the structure, which DFT may not use (22 atoms): 9 s on 4 vCPUs (Intel Xeon).", "The learned potential PET-OMat, screening and relaxations of candidate slabs, 6 runs: from 80 s (at most 128 atoms, 1 face) to 5.7 min (at most 128 atoms, 7 faces) on 16 vCPUs, summing to 17 min.", "Our DFT code, r²SCAN relaxation in a fixed cell, 2 runs (6 k-points, cell with vacuum): 60 s (66 atoms, 7 steps) and 3.0 min (110 atoms, 8 steps) on 16 vCPUs (Intel Xeon).", "Our DFT code, r²SCAN single point, 6 runs: from 11 s (22 atoms, 99 k-points) to 20 min (132 atoms, 40 k-points, cell with vacuum) on 16 vCPUs, summing to 28 min.", "Our DFT code, r²SCAN single point, 7 runs: from 8 s (22 atoms, 45 k-points) to 5.0 min (22 atoms, 896 k-points) on 4 vCPUs, summing to 15 min.", "Our DFT code, r²SCAN single point, 2 runs: 6 s (44 atoms, 440 k-points) and 32 s (176 atoms, 32 k-points, cell with vacuum) on one H100 GPU.", "Our DFT code, r²SCAN single point with band energies (110 atoms, 6 k-points, bands at 14 k-points, cell with vacuum): 7 s on one H100 GPU.", "Our DFT code, r²SCAN single point with band energies, 2 runs (cell with vacuum): 3.4 min (132 atoms, 12 k-points, bands at 17 k-points) and 14 min (176 atoms, 32 k-points, bands at 14 k-points) on 16 vCPUs (AMD EPYC).", "Our DFT code, HSE06 single point, 2 runs: 18 s (22 atoms, 3×3×3 k-mesh) and 68 min (66 atoms, 4 k-points, cell with vacuum) on 16 vCPUs.", "Our DFT code, HSE06 single point, 2 runs (6 k-points, cell with vacuum): 69 min (88 atoms) and 3.7 h (110 atoms) on 32 vCPUs (Intel Xeon).", "Our DFT code, r²SCAN single point with band energies (22 atoms, 3×3×3 k-mesh, bands at 1 k-point): 5 s on 4 vCPUs (AMD EPYC).", "Our DFT code, r²SCAN single point, 4 runs: from 23 s (22 atoms, 72 k-points) to 71 s (22 atoms, 132 k-points) on 4 vCPUs (Intel Xeon), summing to 3.4 min.", "Our DFT code, r²SCAN single point, 15 runs: from 36 s (88 atoms, 6 k-points, cell with vacuum) to 26 min (132 atoms, 40 k-points, cell with vacuum) on 16 vCPUs, summing to 94 min.", "Our DFT code, r²SCAN single point (176 atoms, 32 k-points, cell with vacuum): 24 s on one H100 GPU.", "Our DFT code, r²SCAN relaxation in a fixed cell, 5 runs (cell with vacuum): from 2.4 min (110 atoms, 3 k-points, 12 steps) to 12 min (176 atoms, 15 k-points, 8 steps) on 16 vCPUs, summing to 28 min.", "Together these used 223 vCPU-hours and 69 s of an H100.", "These runs were for 8 cuts of its faces together."]}}